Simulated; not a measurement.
{"formula": "Y4AsTe3", "space_group": "Cmmm", "property": "optical response and colour of a metal", "method": {"name": "r²SCAN+rVV10", "program": "dft", "known_error": "In our tests on 21 metals, its reflectance near 633 nm missed the measured one by 4 percentage points in the median, but by 19 to 28 in copper, TiN and AuAl₂, and in an earlier test by 38 in VN."}, "notes": ["The spectrum is that of independent particles, without local fields or spin–orbit coupling. The free electrons' damping isn't calculated, but taken as 0.1 eV. The transitions between bands are smeared by 0.1 eV, and their lifetimes, which would smooth peaks and dips, are left out.", "A reflectance is a flat surface's at normal incidence, and the colour is that of its mirror reflection in daylight. They and ε are means over polarisations. The film is free-standing and has that mean ε, and the sunlight is AM1.5G. The sphere is far smaller than the wavelength, and a value for a range is a mean over photon energy. The dip is the lowest clear local minimum from 390 to 750 nm, and its place is only rough.", "The lowest plasmon is taken as the first energy at which ε₁ rises through zero with an ε₂ under 2, or under 5 if that zero is sharp. The strongest peak of energy loss can lie far higher. Over 8 eV ε₁ often grazes zero, so the plasmon can be many eV wide, and another zero could have counted. Its energy hasn't been tested against measurement."], "caution": "The crystal's structure or ground state is in some doubt; see the notes after the results.", "structure": {"cell": {"a": 8.666, "b": 12.156, "c": 4.241}, "sites": [["Y", "4g", 0.2782, 0, 0], ["Y", "4j", 0, 0.2674, 0.5], ["As", "2c", 0.5, 0, 0.5], ["Te", "2d", 0, 0, 0.5], ["Te", "4e", 0.25, 0.25, 0]], "relaxed_in": "r²SCAN+rVV10", "starting_structure": "a calculated one from the Alexandria database"}, "values": {"unscreened_plasma_energy_of_free_electrons_eV": 3.38, "least_unscreened_plasma_energy_over_polarisations_eV": 3.0, "polarisation_of_plasmon_and_onset": "along c", "lowest_plasmon_eV": 16.3, "interband_onset_eV": null, "reflectance_percent": {"450 nm": 22, "550 nm": 20, "633 nm": 21, "650 nm": 24}, "permittivity_at_633_nm": {"ε1": 1.3, "ε2": 3.9}, "dip_in_reflectance": {"wavelength_nm": 580, "reflectance_percent": 19}, "interband_ε2": {"0.5 eV": 31, "0.75 eV": 18, "1 eV": 21, "1.25 eV": 10, "1.5 eV": 5.8, "2 eV": 3.7, "3 eV": 4.8, "5 eV": 9.7}, "colour_CIELAB": {"L*": 52, "a*": 3, "b*": -5, "C*": 5}, "sunlight_absorbed_by_an_opaque_piece_percent": 56, "daylight_through_a_10_nm_film_percent": 67, "width_of_hyperbolic_range_eV": 0.0, "absorption_of_a_small_sphere_in_water_um2_per_um3": {"400 to 700 nm": 16, "700 to 1350 nm": 17}, "mean_interband_ε2_from_800_to_2500_nm": 15}, "ground_state": {"method": "r²SCAN+rVV10", "program": "dft", "energy_above_hull_meV_per_atom": 18, "magnetic_order": "none"}, "notes_on_the_results": {"notes": ["The free electrons' plasma energy is 3.38 eV (3.0 along a, 3.4 along b and 3.7 along c). The plasmon is given for light polarised along c, where the crystal conducts best. That polarisation's ε₁ first rises through zero at 1.89 eV, but with an ε₂ of 2.5 that is too damped to count as a plasmon. With such a loss a zero counts only if its width is under a fifth of its energy, and this one's width is 0.43 eV. The lowest zero that is sharp, or has little loss, is the plasmon at 16.30 eV.", "Up to 8 eV, the mean ε₂ of the transitions between bands has a local peak of 10 at 4.6 eV. For light polarised along c, the ε₂ of the transitions between bands is already over 1 at 0.3 eV, the lowest energy that is looked at, so no onset is given. A clear window, in which it stays under 1 just above the plasmon, is looked for only where the plasmon lies under 5 eV.", "At 633 nm, by axis, ε is 2.0 + 5.6i along a, 1.2 + 3.6i along b and 0.78 + 2.5i along c. Depending on the polarisation, it reflects 27% along a, 21% along b and 16% along c, a contrast of 11 points.", "Between 0.5 and 5 eV, a small sphere of it in water absorbs with its most prominent peak at 1.67 eV, where its cross-section for each volume is 39 μm² per μm³ and ε is −2.8 + 3.0i for the polarisation that absorbs most. The sphere's plasmon needs ε₁ near −3.5 and a small ε₂.", "From 5.68 eV to 6.14 eV, ε₁ is negative for one polarisation and positive for another, and that is the widest of several such stretches. But to count as hyperbolic it has to be larger in size than ε₂ in both, and no such range is 0.05 eV wide. Within that stretch it comes nearest at 5.96 eV, where ε is 0.02 + 8.9i along a, −0.73 + 8.2i along b and 0.64 + 8.2i along c.", "The remaining notes are on the crystal's structure and ground state.", "Learned potentials relaxed some other structures of this formula and put them higher, and DFT didn't calculate them, so one may still be lower."]}, "run_times": {"this_property": ["r²SCAN+rVV10 single point with independent-particle optics (8 atoms, 250 k-points, 82 empty bands): 33 min on 4 vCPUs (AMD EPYC)."]}}